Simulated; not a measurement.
{"material": "HfO2 with Sn on 18.8% of the cation sites, stress-free", "series": ["HfO2 with 6 X on cation sites, in a cell of 32 formula units, stress-free: the element X changes", "Fluorite oxides with 6 Sn on cation sites, in a cell of 32 formula units, stress-free: the host changes", "HfO2 with n Sn on cation sites, in a cell of 32 formula units, stress-free: the number n changes"], "method": "Plane-wave PAW DFT in our DFT code, with static nuclei, in a neutral periodic cell of 32 formula units, Hf26Sn6O64. Structures were searched with the learned potential PET-MAD, which also proposed the steps, and relaxed on r²SCAN+rVV10's forces at the k-point (¼, ¼, ¼). Values in r²SCAN, PBEsol and LDA are each relaxed again in that functional, on its own lattice, and HSE06's are single points on the r²SCAN+rVV10 structures. Energies, gaps and charges are taken on four k-points that include Γ, after a search for lower electronic states, which also tries spin in the main method, and in the others if the gap is narrow. A gap is between the last filled and the first empty level there, a defect's included. The smooth cutoff is centred at 570 eV, or 510 eV in HSE06. The cell's edges are free and its angles held, but for the monoclinic phase's own. The polar phase's long axis is a, its polar and spacer layers alternate along b, and its polar axis is c. Space groups are those of the pure oxides. Each phase was tested for a plateau by relaxing its atoms further, towards 0.001 eV/Å, and then its cell if they moved, and any fall of over 0.5 meV per formula unit was kept. The cations are in one fixed quasi-random arrangement. Coordinations are Hoppe's effective ones, with their weighted bond lengths. The search for the tetragonal phase leans against forms in which Hf and Zr lose their eighth bond, and of two searches for a sevenfold phase, one that keeps it whole is preferred to one that half collapses. Two cells' levels are lined up by the mean electrostatic potential at their O atoms. There is no vibrational, surface or interface energy.", "known_errors": ["The checks against measurements give mean differences, for r²SCAN+rVV10 unless another method is named. Our marks were set beforehand. A value's is in brackets, and changes between compositions or stresses have to be within 50% of their size, with 80% going the right way.", "The polar phase's lattice constants, against measured ones of HfO2 with Ce, Y or Zr and of ZrO2: 0.6% off on 16 values (mark 1%). This met our marks.", "The HSE06 gap, against a film of Hf0.5Zr0.5O2: 6% too high on 1 value (mark 10%). This met our marks.", "The tetragonal phase's energy over the monoclinic's at 0 K, against the heats of that change in hot HfO2 and ZrO2: 28% too high on 2 values (mark 30%); the change is 98% off. This missed our marks.", "Whether the dopants with which one lab found a high remanent polarisation (Y, La, Sr, Ba, Nd, Sm and Er) favour polar over monoclinic HfO2, at 6.25%, more than those with a low one (Al, Ga, In, Mg, Co and Ni): 42 of 42 pairs go the right way. This met our marks. The order within either group wasn't tested.", "Which way HfO2's phases move with more Y, Sr, Ba, Mg or Ce, against experiment: 5 of 6 go the right way. This met our marks. The wrong one is Mg's.", "Other dopants weren't checked, nor the effects of vacancies or strain.", "VASP's r²SCAN+rVV10 differs by 6% on 23 energies (of 36 meV per formula unit on average).", "In undoped crystals, on 33 energies (of 47 meV per formula unit on average), the differences from the RPA are 6% for r²SCAN+rVV10, 33% for r²SCAN, 13% for PBEsol, 35% for LDA and 50% for HSE06.", "A doped cell's stress-free phases are searched twice, the second time harder. So a lower form may remain.", "Another quasi-random arrangement of the dopants changed 84 energies between phases by 24% on average, and 28 meV per formula unit at most."], "doubts": ["Some of these results are doubtful; see the notes after them."], "energy_over_the_polar_phase_meV_per_formula_unit": {"monoclinic (P2₁/c)": {"r²SCAN+rVV10": -31.0, "r²SCAN": -48.0, "PBEsol": -45.0, "LDA": -33.8, "HSE06": -59.0, "methods_agree_on_the_sign": "yes"}, "antipolar orthorhombic (Pbca)": {"r²SCAN+rVV10": -14.8, "r²SCAN": -7.1, "PBEsol": -11.7, "LDA": -15.5, "HSE06": -2.8, "methods_agree_on_the_sign": "yes"}, "tetragonal (P4₂/nmc)": {"r²SCAN+rVV10": 55.7, "PBEsol": 49.5, "LDA": 51.6, "HSE06": 43.3, "methods_agree_on_the_sign": "yes among these, but there is no value in r²SCAN"}, "non-polar orthorhombic (Pbcn)": {"r²SCAN+rVV10": -5.2, "r²SCAN": -45.0, "PBEsol": -0.6, "LDA": 50.5, "HSE06": -73.8, "methods_agree_on_the_sign": "no"}}, "lowest_of_these": {"r²SCAN+rVV10": "monoclinic", "r²SCAN": "monoclinic", "PBEsol": "monoclinic", "LDA": "monoclinic", "HSE06": "Pbcn"}, "r²SCAN+rVV10_over_the_polar_phase_in_two_other_quasi_random_arrangements_searched_once_meV_per_formula_unit": [{"monoclinic": -32.9, "antipolar": -14.4, "tetragonal": 51.2, "Pbcn": -3.4}, {"monoclinic": -28.5, "antipolar": -13.4, "tetragonal": 49.0, "Pbcn": -4.8}], "changes": {"from": "HfO2, stress-free", "the monoclinic (P2₁/c) phase's energy over the polar phase's, in meV per formula unit": {"r²SCAN+rVV10": 13.2, "r²SCAN": 13.7, "PBEsol": 15.8, "LDA": 15.8, "HSE06": 10.3, "methods_agree_on_the_sign": "yes"}, "the antipolar orthorhombic (Pbca) phase's energy over the polar phase's, in meV per formula unit": {"r²SCAN+rVV10": 5.0, "r²SCAN": 8.9, "PBEsol": 5.0, "LDA": 3.1, "HSE06": 10.6, "methods_agree_on_the_sign": "yes"}, "the tetragonal (P4₂/nmc) phase's energy over the polar phase's, in meV per formula unit": {"r²SCAN+rVV10": -25.6, "PBEsol": -25.8, "LDA": -16.7, "HSE06": -33.9, "methods_agree_on_the_sign": "yes among these, but there is no value in r²SCAN"}, "the non-polar orthorhombic (Pbcn) phase's energy over the polar phase's, in meV per formula unit": {"r²SCAN+rVV10": -71.1, "r²SCAN": -65.4, "PBEsol": -63.2, "LDA": -72.5, "HSE06": -69.7, "methods_agree_on_the_sign": "yes"}, "the polar phase's gap, in eV": {"r²SCAN+rVV10": -0.91, "r²SCAN": -0.86, "PBEsol": -1.05, "LDA": -0.94, "HSE06": -1.0, "methods_agree_on_the_sign": "yes"}, "the polar phase's last filled and first empty levels, in eV": {"HSE06": [0.02, -0.99]}}, "phases": {"polar orthorhombic (Pca2₁)": {"search": "PET-MAD relaxed 51 starts, of which 51 kept this phase, and r²SCAN+rVV10 refined 2.", "r²SCAN+rVV10": {"a_b_c_A": [5.252, 5.009, 5.053], "volume_per_cation_site_A3": 33.24, "by_element": {"Sn": {"coordination": 6.4, "bond_A": 2.108, "bader_charge_e": 2.6}, "Hf": {"coordination": 6.7, "bond_A": 2.13, "bader_charge_e": 2.73}, "O": {"coordination": 3.4, "bond_A": 2.125, "bader_charge_e": -1.35}}, "mean_anion_shifts_from_fluorite_A": {"tetragonal_along_a": 0.365, "polar_along_c": 0.262, "antipolar_along_c": 0.287}, "rms_shift_from_the_pure_phase_A": 0.06}, "r²SCAN": {"a_b_c_A": [5.295, 5.019, 5.074]}, "PBEsol": {"a_b_c_A": [5.254, 5.014, 5.056]}, "LDA": {"a_b_c_A": [5.197, 4.975, 5.009]}, "gap_eV": {"r²SCAN+rVV10": 4.07, "r²SCAN": 4.12, "PBEsol": 3.33, "LDA": 3.43, "HSE06": 5.14}}, "monoclinic (P2₁/c)": {"search": "PET-MAD relaxed 51 starts, of which 51 kept this phase, and r²SCAN+rVV10 refined 2.", "r²SCAN+rVV10": {"a_b_c_A": [5.312, 5.104, 5.141], "angles_deg": [90.0, 90.0, 98.6], "volume_per_cation_site_A3": 34.45, "by_element": {"Sn": {"coordination": 6.3, "bond_A": 2.098, "bader_charge_e": 2.6}, "Hf": {"coordination": 6.6, "bond_A": 2.123, "bader_charge_e": 2.73}, "O": {"coordination": 3.4, "bond_A": 2.121, "bader_charge_e": -1.35}}}, "r²SCAN": {"a_b_c_A": [5.351, 5.124, 5.131], "angles_deg": [90.0, 90.0, 98.5]}, "PBEsol": {"a_b_c_A": [5.307, 5.107, 5.152], "angles_deg": [90.0, 90.0, 98.9]}, "LDA": {"a_b_c_A": [5.241, 5.057, 5.124], "angles_deg": [90.0, 90.0, 99.0]}, "gap_eV": {"r²SCAN+rVV10": 3.91, "r²SCAN": 3.95, "PBEsol": 3.17, "LDA": 3.28, "HSE06": 4.96}, "last_filled_and_first_empty_levels'_shifts_from_the_polar_phase_eV": {"HSE06": [0.09, -0.09]}}, "antipolar orthorhombic (Pbca)": {"search": "PET-MAD relaxed 51 starts, of which 51 kept this phase, and r²SCAN+rVV10 refined 2.", "r²SCAN+rVV10": {"a_b_c_A": [5.212, 4.991, 5.048], "volume_per_cation_site_A3": 32.83, "by_element": {"Sn": {"coordination": 6.8, "bond_A": 2.129, "bader_charge_e": 2.6}, "Hf": {"coordination": 6.9, "bond_A": 2.134, "bader_charge_e": 2.73}, "O": {"coordination": 3.5, "bond_A": 2.131, "bader_charge_e": -1.35}}}, "r²SCAN": {"a_b_c_A": [5.221, 5.006, 5.063]}, "PBEsol": {"a_b_c_A": [5.215, 4.996, 5.051]}, "LDA": {"a_b_c_A": [5.174, 4.954, 5.007]}, "gap_eV": {"r²SCAN+rVV10": 4.08, "r²SCAN": 4.03, "PBEsol": 3.33, "LDA": 3.47, "HSE06": 5.14}, "last_filled_and_first_empty_levels'_shifts_from_the_polar_phase_eV": {"HSE06": [-0.11, -0.1]}}, "tetragonal (P4₂/nmc)": {"search": "PET-MAD relaxed 91 starts, of which 60 kept this phase, and r²SCAN+rVV10 refined 7.", "r²SCAN+rVV10": {"a_b_c_A": [5.243, 5.07, 5.054], "volume_per_cation_site_A3": 33.58, "by_element": {"Sn": {"coordination": 5.7, "bond_A": 2.063, "bader_charge_e": 2.59}, "Hf": {"coordination": 6.3, "bond_A": 2.122, "bader_charge_e": 2.73}, "O": {"coordination": 3.1, "bond_A": 2.111, "bader_charge_e": -1.35}}, "rms_shift_from_the_pure_phase_A": 0.26, "share_of_Hf_and_Zr_with_eight_bonds_of_those_that_vacancies_allow": 0.62}, "PBEsol": {"a_b_c_A": [5.236, 5.073, 5.057]}, "LDA": {"a_b_c_A": [5.166, 5.029, 5.016]}, "gap_eV": {"r²SCAN+rVV10": 4.23, "PBEsol": 3.47, "LDA": 3.56, "HSE06": 5.3}, "last_filled_and_first_empty_levels'_shifts_from_the_polar_phase_eV": {"HSE06": [-0.08, 0.08]}}, "non-polar orthorhombic (Pbcn)": {"search": "PET-MAD relaxed 51 starts, of which 51 kept this phase, and r²SCAN+rVV10 refined 2.", "r²SCAN+rVV10": {"a_b_c_A": [5.709, 4.88, 5.202], "volume_per_cation_site_A3": 36.24, "by_element": {"Sn": {"coordination": 5.9, "bond_A": 2.067, "bader_charge_e": 2.62}, "Hf": {"coordination": 5.8, "bond_A": 2.08, "bader_charge_e": 2.74}, "O": {"coordination": 2.9, "bond_A": 2.078, "bader_charge_e": -1.36}}}, "r²SCAN": {"a_b_c_A": [5.734, 4.885, 5.219]}, "PBEsol": {"a_b_c_A": [5.713, 4.89, 5.201]}, "LDA": {"a_b_c_A": [5.644, 4.867, 5.149]}, "gap_eV": {"r²SCAN+rVV10": 4.63, "r²SCAN": 4.58, "PBEsol": 3.85, "LDA": 4.02, "HSE06": 5.72}, "last_filled_and_first_empty_levels'_shifts_from_the_polar_phase_eV": {"HSE06": [-0.36, 0.23]}}}, "r²SCAN+rVV10_structure_of_the_polar_phase": {"cell_A": [[10.504, 0.0, 0.0], [0.0, 10.019, 0.0], [0.0, 0.0, 10.106]], "fractional_positions": {"Sn": "0.0203 0.0071 0.0040; 0.2289 0.5062 0.2556; 0.4814 0.2478 0.2570; 0.5208 0.5067 0.5072; 0.4822 0.7437 0.7519; 0.7295 0.5041 0.2551", "Hf": "0.0162 0.0080 0.4978; 0.9848 0.2420 0.2495; 0.9828 0.2400 0.7498; 0.0176 0.5101 0.9985; 0.0127 0.5075 0.5007; 0.9837 0.7409 0.2481; 0.9850 0.7429 0.7483; 0.2365 0.0098 0.2498; 0.2335 0.0077 0.7503; 0.2677 0.2440 0.9994; 0.2642 0.2414 0.5029; 0.2328 0.5082 0.7476; 0.2682 0.7405 0.9986; 0.2647 0.7414 0.4968; 0.5174 0.0112 0.0002; 0.5148 0.0069 0.4983; 0.4829 0.2399 0.7495; 0.5177 0.5088 0.9964; 0.4835 0.7408 0.2464; 0.7341 0.0087 0.2457; 0.7340 0.0076 0.7503; 0.7661 0.2434 0.9977; 0.7667 0.2378 0.4993; 0.7369 0.5088 0.7493; 0.7677 0.7429 0.9995; 0.7648 0.7436 0.4987", "O": "0.1369 0.1439 0.1246; 0.1162 0.1460 0.3751; 0.1329 0.1445 0.6257; 0.1145 0.1438 0.8755; 0.0678 0.4096 0.1791; 0.1814 0.4097 0.4342; 0.0651 0.4103 0.6801; 0.1861 0.4117 0.9282; 0.1400 0.6431 0.1259; 0.1109 0.6433 0.3758; 0.1341 0.6446 0.6240; 0.1169 0.6459 0.8743; 0.0679 0.9099 0.1820; 0.1842 0.9115 0.4282; 0.0678 0.9098 0.6768; 0.1835 0.9100 0.9294; 0.3887 0.1128 0.1271; 0.3665 0.1092 0.3760; 0.3827 0.1033 0.6251; 0.3648 0.1063 0.8757; 0.3172 0.3443 0.1806; 0.4318 0.3438 0.4352; 0.3154 0.3389 0.6814; 0.4349 0.3400 0.9293; 0.3918 0.6122 0.1158; 0.3576 0.6099 0.3644; 0.3865 0.6058 0.6171; 0.3681 0.6062 0.8679; 0.3183 0.8447 0.1756; 0.4321 0.8398 0.4269; 0.3160 0.8377 0.6791; 0.4330 0.8435 0.9282; 0.6406 0.1413 0.1204; 0.6140 0.1454 0.3701; 0.6332 0.1417 0.6223; 0.6148 0.1459 0.8727; 0.5679 0.4075 0.1778; 0.6823 0.4073 0.4330; 0.5671 0.4090 0.6848; 0.6864 0.4134 0.9281; 0.6405 0.6394 0.1245; 0.6114 0.6421 0.3748; 0.6366 0.6415 0.6229; 0.6159 0.6483 0.8719; 0.5679 0.9085 0.1770; 0.6826 0.9114 0.4274; 0.5670 0.9076 0.6774; 0.6837 0.9116 0.9292; 0.8886 0.1074 0.1201; 0.8661 0.1040 0.3718; 0.8840 0.1039 0.6223; 0.8622 0.1104 0.8709; 0.8185 0.3414 0.1803; 0.9322 0.3389 0.4291; 0.8167 0.3395 0.6774; 0.9349 0.3427 0.9282; 0.8909 0.6103 0.1201; 0.8609 0.6045 0.3704; 0.8845 0.6069 0.6229; 0.8672 0.6092 0.8725; 0.8178 0.8413 0.1783; 0.9334 0.8379 0.4300; 0.8167 0.8398 0.6784; 0.9336 0.8446 0.9277"}}, "notes_on_the_results": {"doubts": ["The cell that is listed as tetragonal is so only on average. It has distorted with the cell's own period, and only 62% of the Hf and Zr that could have eight bonds keep them. An undistorted tetragonal phase would lie higher.", "In r²SCAN, the tetragonal phase relaxed to a structure nearer to the polar phase. It ended 0.09 Å rms from the pure polar phase, with 0 atoms over 0.7 Å from its sites, and 16% of the way to the Pbcn phase."]}, "run_times": ["one phase's search with PET-MAD, and its r²SCAN+rVV10 relaxations in our DFT code, 3 runs (96 atoms): 279 to 770 s each on 4 vCPUs (AMD EPYC).", "one phase's search with PET-MAD, and its r²SCAN+rVV10 relaxations in our DFT code, 17 runs (96 atoms): 166 to 1,044 s each on 8 vCPUs (AMD EPYC).", "tighter r²SCAN+rVV10 relaxations of the phases in our DFT code, 15 runs (96 atoms): 84 to 241 s each on 8 vCPUs (Intel Xeon).", "r²SCAN+rVV10 single points in our DFT code, with a search for lower electronic states and Bader charges (96 atoms): 1,378 s on 16 vCPUs (AMD EPYC).", "the phases, bands and saddle relaxed again in r²SCAN, in our DFT code, with steps from PET-MAD (96 atoms): 2,483 s on 8 vCPUs (AMD EPYC).", "tighter r²SCAN relaxations of the phases in our DFT code (96 atoms): 407 s on 8 vCPUs (AMD EPYC).", "r²SCAN single points in our DFT code, with a search for lower electronic states (96 atoms): 1,089 s on 16 vCPUs (AMD EPYC).", "the phases, bands and saddle relaxed again in PBEsol, in our DFT code, with steps from PET-MAD (96 atoms): 2,001 s on 8 vCPUs (AMD EPYC).", "tighter PBEsol relaxations of the phases in our DFT code (96 atoms): 209 s on 8 vCPUs (AMD EPYC).", "PBEsol single points in our DFT code, with a search for lower electronic states (96 atoms): 150 s on 16 vCPUs (AMD EPYC).", "the phases, bands and saddle relaxed again in LDA, in our DFT code, with steps from PET-MAD (96 atoms): 2,103 s on 8 vCPUs (AMD EPYC).", "tighter LDA relaxations of the phases in our DFT code (96 atoms): 188 s on 8 vCPUs (AMD EPYC).", "LDA single points in our DFT code, with a search for lower electronic states (96 atoms): 132 s on 16 vCPUs (AMD EPYC).", "HSE06 single points in our DFT code, with a search for lower electronic states (96 atoms): 86 s on one H200.", "r²SCAN+rVV10 single points in our DFT code, with a search for lower electronic states, 2 runs (96 atoms): 184 to 229 s each on 16 vCPUs (AMD EPYC).", "HSE06 single points in our DFT code, with a search for lower electronic states (96 atoms): 96 s on one H100."]}